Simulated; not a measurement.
{"formula": "HfMnIrAl", "space_group": "I-4m2", "property": "magnetic ordering temperature, exchange couplings and magnons", "method": {"name": "r²SCAN linear response, with a classical Monte Carlo", "program": "The DFT code and UppASD 6.0.2"}, "notes": ["The spins are turned slightly, with all the electrons free to relax, and the energy is mapped on E = −Σ J e·e over pairs of unit vectors, so a positive J favours parallel spins.", "The Curie–Weiss temperature is much rougher than an ordering temperature, and can have the wrong sign where couplings compete.", "A coupling's neighbours are the number of such pairs that an atom of its first site has, on average.", "With the same couplings, quantum spins S would have mean-field and Curie–Weiss temperatures (S + 1)/S times as large as these classical ones.", "The values leave out spin–orbit coupling.", "The remaining notes are on the crystal's structure and ground state.", "r²SCAN can choose the wrong magnetic order, or give one to a crystal that really has none."], "caution": "Some of these results are doubtful; see the notes after them.", "structure": {"cell": {"a": 4.553, "c": 6.09}, "sites": [["Hf", "2a", 0, 0, 0], ["Mn", "2c", 0, 0.5, 0.25], ["Ir", "2d", 0, 0.5, 0.75], ["Al", "2b", 0, 0, 0.5]], "relaxed_in": "r²SCAN", "starting_structure": "a calculated one from the Open Quantum Materials Database"}, "values": {"neel_temperature_K": 478, "mean_field_temperature_K": 658, "curie_weiss_temperature_K": -811, "model_keeps_the_order": true, "magnon_bandwidth_meV": 111, "fastest_magnon_speed_km_per_s": 47, "mean_spins_with_what_they_induce_μB": {"Mn": 4.15}, "chief_couplings": [{"pair": "Mn–Mn", "distance_Å": 4.43, "neighbours": 8, "spins": "half opposed", "J_meV": -19.9}, {"pair": "Mn–Mn", "distance_Å": 4.55, "neighbours": 4, "spins": "opposed", "J_meV": -22.4}, {"pair": "Mn–Mn", "distance_Å": 6.09, "neighbours": 2, "spins": "opposed", "J_meV": -5.1}, {"pair": "Mn–Mn", "distance_Å": 6.44, "neighbours": 4, "spins": "parallel", "J_meV": 12.6}, {"pair": "Mn–Mn", "distance_Å": 7.6, "neighbours": 8, "spins": "parallel", "J_meV": 1.4}, {"pair": "Mn–Mn", "distance_Å": 7.82, "neighbours": 8, "spins": "parallel", "J_meV": -0.9}, {"pair": "Mn–Mn", "distance_Å": 7.82, "neighbours": 8, "spins": "opposed", "J_meV": -0.1}]}, "ground_state": {"method": "r²SCAN", "program": "dft", "energy_above_hull_meV_per_atom": 46, "magnetic_order": "antiferromagnetic"}, "notes_on_the_results": {"notes": ["In this calculation it is an insulator, with a gap of 0.26 eV. That is judged on a k-mesh, between whose points so narrow a gap may close.", "All of one atom's couplings add up to: Mn +170 meV. In such a sum each counts as positive where it favours this order. The model fades them out between 7 and 14 Å, and each sum is of the faded ones, though the chief couplings are given whole. In the model, parallel spins lie 190 meV per spin above this order, with the structure held.", "In the model this order is stable against every small turn, so no spiral, canting or other order lies lower. But the DFT code, with all the couplings that its k-mesh gives and none faded out, warned that the order is unstable. So it is doubtful that the order holds, though the model keeps it.", "Couplings that oppose this order cancel 33% of those that favour it. The Monte Carlo's figure is sensitive to errors in that share.", "The magnons are from linear spin-wave theory without anisotropy. The lowest branch's long waves travel at up to 18 km/s. Another branch, with little or no gap, reaches 47 km/s, by the same theory in our own scripts. The second is taken as the magnons' speed.", "The response is on a k-mesh of 125 points, with a smearing of 0.05 eV.", "For Cr, Mn, Fe and Ni, r²SCAN's couplings are usually too strong (judging by Alaei et al., arXiv:2504.15764). Classical spins order too low, which partly hides that in the temperature.", "The remaining notes are on the crystal's structure and ground state.", "The crystal's relaxation began in space group F-43m with 4 atoms in the primitive cell, and didn't keep that symmetry.", "Calculated moments can open a gap as narrow as this crystal's in one that is really a metal, as r²SCAN's do in TaSe₂, though a real gap may also be wider."]}, "run_times": {"this_property": ["r²SCAN single point (16 atoms, 75 k-points, spin-polarised, light settings): 46 s on 4 vCPUs (Intel Xeon).", "r²SCAN single point with exchange couplings (16 atoms, 5×5×5 k-mesh, spin-polarised): 7.6 min on 16 vCPUs (Intel Xeon).", "UppASD, classical Heisenberg Monte Carlo temperature scan with the model's ground state and spin waves (4 spins and 368 couplings per cell, supercells of some thousands of spins): 2.8 min on 2 vCPUs (AMD EPYC).", "Together these used 2.2 vCPU-hours."]}}